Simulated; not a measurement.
{"formula": "GeAsSe", "space_group": "C2/m", "property": "point defect", "of": {"defect": "As vacancy"}, "method": {"name": "HSE06 supercell at one k-point, with the atoms held where r²SCAN+rVV10 left them after a search in PBEsol, and corrected for its size", "program": "VASP 6.6.1, with our DFT code for the band gap and the permittivities, our DFT code for the step to the valence-band top, and pydefect 0.10.1 for the correction", "known_error": "This sort of defect wasn't checked systematically, but donors' levels deeper than 0.1 eV were 0.3 eV from measured ones on average, and anion vacancies' 0.5 eV. Any check of this hybrid's levels against measurement, here or in the notes, used r²SCAN's step from the supercell's highest filled level to the valence-band top. None was repeated with the hybrid's own step, which is used here. That step is calculated in our DFT code, and is taken to be the same in VASP."}, "notes": ["Charges from +3 to −3 were calculated, in a supercell of 48 atoms whose images lie 10.2 Å apart. There, at one mean-value k-point, away from Γ, VASP relaxed 20 defect structures with PBEsol, and then, with r²SCAN+rVV10, the best at each charge that the defect held. A relaxation stops, often at its first step in the second functional, once it is predicted to gain under 4 meV more in the first or 8 meV in the second, and that gain is counted. One that runs out of steps may have up to 50 meV left. The size correction (after Kumagai and Oba) uses a static permittivity of 8.3 to 14.9 by axis."], "caution": "Some of these results are doubtful; see the notes after them.", "structure": {"cell": {"a": 11.511, "b": 3.84, "c": 6.773, "beta": 93.78}, "sites": [["Ge", "4i", 0.0514, 0, 0.2916], ["As", "4i", 0.4003, 0, 0.9192], ["Se", "4i", 0.1454, 0, 0.6151]], "relaxed_in": "r²SCAN+rVV10", "starting_structure": "a calculated one from the Alexandria database"}, "values": {"host_band_gap_eV": 1.08, "stable_charges": [1, 0, -1], "transition_levels": [{"charges": "+1/0", "above_valence_band_eV": 0.26, "below_conduction_band_eV": 0.83}, {"charges": "0/-1", "above_valence_band_eV": 0.46, "below_conduction_band_eV": 0.62}]}, "ground_state": {"method": "r²SCAN+rVV10", "program": "our DFT code", "energy_above_hull_meV_per_atom": 59, "magnetic_order": "none"}, "notes_on_the_results": {"notes": ["VASP then ran HSE06 on four of the defect's structures and on the perfect cell, with the atoms held. Those are the states that were stable in r²SCAN or might become so, and the hybrid hasn't tested any other charge. The valence-band top is the perfect cell's highest level, moved by HSE06's own step from its k-point to the true top, and the gap of 1.1 eV is HSE06's by our DFT code. The step from the perfect cell's highest filled level to the valence-band top is 0.11 eV, by two HSE06 runs in our DFT code on r²SCAN+rVV10's structures: the perfect supercell at its one k-point, and the crystal's own cell on a k-mesh. Having only one k-point shifts that level, usually downwards through the exact exchange, and counting the step from it cancels that error.", "As the Fermi level rises through the gap, the defect's charge goes from +1 to 0, then −1. (+1/0) lies 0.26 eV above the valence-band top and 0.83 eV below the conduction-band bottom. (0/−1) lies 0.46 eV above the valence-band top and 0.62 eV below the conduction-band bottom.", "Counting from the valence-band top, the study from r²SCAN+rVV10's energies, in the same gap, has (+1/0) at 0.20 eV; (0/−1) at 0.33 eV.", "At a charge of +1, its 2 nearest Ge (at first 2.48 Å away) move about 0.05 Å inwards, and its nearest As (at first 2.48 Å away) moves about 0.5 Å inwards. At a charge of 0, with one unpaired electron and 72% of the atoms' spin on one Ge, two As and one Se, its 2 nearest Ge (at first 2.48 Å away) move about 0.15 Å inwards, and its nearest As (at first 2.48 Å away) moves about 0.2 Å inwards. At a charge of −1, its 2 nearest Ge (at first 2.48 Å away) move about 0.4 Å inwards, and its nearest As (at first 2.48 Å away) moves about 0.15 Å outwards.", "The charge 0 is stable by only 0.10 eV, which is within this method's error, so it may not be stable at all.", "The remaining notes are on the crystal's structure and ground state.", "The crystal lies 59 meV per atom above another structure of this formula, a measured one (COD 1524563) in space group Pnna.", "At its size, the gap in r²SCAN+rVV10 is typically 20 to 40% too narrow, by our tests, and can be under half the real one."]}, "run_times": {"this_property": ["Our DFT code, r²SCAN single point, 2 runs (6 atoms): 5 s (60 k-points) and 12 s (288 k-points) on 4 vCPUs (AMD EPYC).", "Our DFT code, r²SCAN single point with band energies (6 atoms, 162 k-points, bands at 235 k-points): 8 s on 16 vCPUs (AMD EPYC).", "Our DFT code, r²SCAN single point with band energies, 3 runs (6 atoms): from 8 s (162 k-points, bands at 15 k-points) to 12 s (162 k-points, bands at 50 k-points) on 4 vCPUs (AMD EPYC), summing to 30 s.", "Our DFT code, HSE06 single point with band energies (6 atoms, 108 k-points, bands at 6 k-points): 99 s on 16 vCPUs (AMD EPYC).", "Our DFT code, r²SCAN DFPT Γ-point phonons, permittivity and Born charges with their ground state (6 atoms, 288 k-points, further k-points of its own for the field's response): 87 s on 16 vCPUs (AMD EPYC).", "pydefect, finite-size charge corrections, 24 runs: 2 to 3 s each on 4 vCPUs (AMD EPYC), summing to 64 s.", "Our DFT code, HSE06 single point of the perfect supercell for the step to the valence-band top (48 atoms, 1 k-point): 24 s on 16 vCPUs (Intel Xeon).", "Our DFT code, HSE06 single point with band edges for the step to the valence-band top (6 atoms, 140 k-points): 25 s on 16 vCPUs (Intel Xeon).", "Its runs, timed or not, include those on the perfect crystal, and the semilocal search for the defect's structures."]}}